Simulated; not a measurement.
{"material": "PbHfO₃/PbZr₀.₇₅Hf₀.₂₅O₃ on PrScO₃(001)", "family": "junctions of perovskite oxides", "design": {"substrate": "PrScO3", "face": "001", "first": "PbHfO3", "second": "PbZr0.75Hf0.25O3"}, "junction": "PbHfO₃/PbZr₀.₇₅Hf₀.₂₅O₃ on PrScO₃(001)", "structure": "perovskite", "substrate": "PrScO₃", "face": "(001)", "method": {"program": "dft", "version": "0.2.0 for most permittivities and relaxations of superlattices", "settings": "PAW at 520 eV. Each layer is relaxed in r²SCAN as a strained bulk crystal. Its band edges are those of a dielectric-dependent hybrid, which is PBE0 with its share of exact exchange set once to the inverse of the layer's electronic permittivity in r²SCAN. r²SCAN adds the shifts from a finer k-mesh and from spin–orbit coupling. The potentials at the atoms of an r²SCAN superlattice line up the two layers, whose middles are held while the interfaces relax, and the barriers are the mean of its two interfaces'."}, "check_against_measurements": {"summary": "The barrier for holes was compared with five measured junctions (Schafranek et al., 2011; Treske et al., 2015; Baniecki et al., 2017; Kim et al., 2019; Hoffmann et al., 2026), which are too few for a verdict. Two of the five are photoemission values that their authors think 0.3 and 0.4 eV too small, and two more junctions were left out since laboratories disagree. Its mean error was 0.58 eV in a value, more than the measured values' mean size of 0.34 eV, and 0.43 eV in a change between two junctions, which beats predicting no change (0.73 eV) only through one of the five. Two barriers calculated as 1.1 eV were measured as 0.16 and 0.30 eV, and one calculated as −0.54 eV as 0.15 eV. HSE06, which hadn't been chosen beforehand, did better on the same five, with 0.37 eV in a value and 0.16 eV in a change. The barrier for electrons did worse than predicting no change, with a mean error of 1.2 eV on six junctions, whose values were derived from valence offsets and gaps, or from tunnelling fits that their authors call underestimates (Kim et al., 2017 and 2019; Cho et al., 2021). Alloys and the gaps are unchecked.", "properties": {"barrier for holes": {"bar": "missed, with too few cases, an error in a change of 0.43 eV, against a bar of 0.35 and 0.73 for predicting no change, and an error in a value of 0.58 eV, against a bar of 0.17", "least_change_taken_as_resolved": "0.75 eV"}}, "failed": {"barrier for electrons": "an error in a change of 0.83 eV, against a bar of 0.13 and 0.27 for predicting no change"}}, "warnings": "An alloy is one small ordered cell, the interfaces are undoped, and the atoms don't vibrate. Whether a layer could be grown, or would relax its strain, separate or take another structure, is untested. Each bulk layer keeps a centre of inversion, so a ferroelectric is calculated unpolarised. The superlattice's free planes can polarise. In five junctions with a titanate, barring their moves in the plane changed the r²SCAN line-up by up to 0.05 eV. Relaxed in the DFT code's r²SCAN, eleven alloys' lattice constants lay from 0.1% below to 0.8% above the interpolated ones, so an alloy's strains can be out by that much. Two B cations in equal amounts are in rock-salt order, whose gap may be far from a random alloy's. The layers share an AO plane at one interface and a BO₂ plane at the other, and the barriers are the mean of the two. Those planes leave no charge even where the cations' valences differ, so any electron gas is left out.", "definitions": "The barrier for electrons is the second layer's conduction edge less the first's, and that for holes is the first's valence edge less the second's. Of the four methods, the last is the result, and the only one that the check against measurements speaks of. The substrate only sets the lattice in the plane. Strain is positive under tension, against a lattice that in an alloy is interpolated linearly between calculated ones.", "barriers_from_the_first_layer_into_the_second_eV": {"r²SCAN": {"electrons": -0.598, "holes": 0.061}, "HSE06": {"electrons": -0.61, "holes": 0.06}, "dielectric-dependent hybrid": {"electrons": -0.62, "holes": 0.049}, "that hybrid with spin–orbit coupling": {"electrons": -0.572, "holes": 0.049}}, "calculated_alignment": "between straddling and staggered, as one barrier is under 0.1 eV", "layers": [{"material": "PbHfO₃", "is_an_ordered_model_of_an_alloy": false, "strains_along_the_cell_vectors_in_the_plane_percent": [-1.82, -1.82], "principal_strains_in_the_plane_percent": [-1.82, -1.82], "strain_along_the_growth_percent": 1.6, "mean_bonds_A": {"Hf–O": 2.079}, "mean_B_O_B_angles_degrees": {"in the plane": 156.3, "across the plane": 162.6}, "electronic_permittivity_r2scan": 5.79, "share_of_exact_exchange": 0.173, "orbitals_of_the_edges_r2scan": {"valence": {"O 2p": 0.755, "Pb 6s": 0.237}, "conduction": {"O 2s": 0.151, "O 2p": 0.083, "Hf 5s": 0.01, "Hf 6s": 0.006, "Hf 5d": 0.049, "Pb 6p": 0.699}}, "gap_eV": {"r²SCAN": 3.073, "HSE06": 3.633, "dielectric-dependent hybrid": 3.789, "that hybrid with spin–orbit coupling": 3.424}, "structure_before_relaxing_A": {"symbols": ["O", "O", "O", "O", "O", "O", "O", "O", "O", "O", "O", "O", "Hf", "Hf", "Hf", "Hf", "Pb", "Pb", "Pb", "Pb"], "cell": [[5.708, 0.0, 0.0], [0.0, 5.708, 0.0], [0.0, 0.0, 8.313274]], "positions": [[1.2843, 1.5697, -0.207838], [4.1383, 1.2843, 0.207838], [1.5697, 4.4237, -0.207838], [4.4237, 4.1383, 0.207838], [0.285392, 0.0, 2.078319], [2.568608, 2.854, 2.078319], [1.2843, 1.5697, 4.364475], [4.1383, 1.2843, 3.948799], [1.5697, 4.4237, 4.364475], [4.4237, 4.1383, 3.948799], [-0.285392, 0.0, 6.234956], [3.139392, 2.854, 6.234956], [0.0, 0.0, 0.0], [2.854, 2.854, 0.0], [0.0, 0.0, 4.156637], [2.854, 2.854, 4.156637], [2.854, 0.0, 2.078319], [0.0, 2.854, 2.078319], [2.854, 0.0, 6.234956], [0.0, 2.854, 6.234956]]}, "structure_after_relaxing_A": {"symbols": ["O", "O", "O", "O", "O", "O", "O", "O", "O", "O", "O", "O", "Hf", "Hf", "Hf", "Hf", "Pb", "Pb", "Pb", "Pb"], "cell": [[5.708, 0.0, 0.0], [0.0, 5.708, 0.0], [0.0, 0.0, 8.353467]], "positions": [[1.172421, 1.680335, 8.130644], [4.026421, 1.173665, 0.222823], [1.681579, 4.534335, 8.130644], [4.535579, 4.027665, 0.222823], [0.316611, 0.039615, 2.088367], [2.537389, 2.893615, 2.088367], [1.172421, 1.680335, 4.399557], [4.026421, 1.173665, 3.95391], [1.681579, 4.534335, 4.399557], [4.535579, 4.027665, 3.95391], [5.391389, -0.039615, 6.2651], [3.170611, 2.814385, 6.2651], [0.0, 0.0, -0.0], [2.854, 2.854, -0.0], [0.0, 0.0, 4.176734], [2.854, 2.854, 4.176734], [2.844418, -0.08499, 2.088367], [0.009582, 2.76901, 2.088367], [2.863582, 0.08499, 6.2651], [-0.009582, 2.93899, 6.2651]]}}, {"material": "PbZr₀.₇₅Hf₀.₂₅O₃", "is_an_ordered_model_of_an_alloy": true, "strains_along_the_cell_vectors_in_the_plane_percent": [-2.23, -2.23], "principal_strains_in_the_plane_percent": [-2.23, -2.23], "strain_along_the_growth_percent": 2.35, "mean_bonds_A": {"Zr–O": 2.093, "Hf–O": 2.079}, "mean_B_O_B_angles_degrees": {"in the plane": 154.5, "across the plane": 164.9}, "electronic_permittivity_r2scan": 5.92, "share_of_exact_exchange": 0.169, "orbitals_of_the_edges_r2scan": {"valence": {"O 2p": 0.757, "Pb 6s": 0.234}, "conduction": {"O 2s": 0.14, "O 2p": 0.036, "Zr 4s": 0.009, "Zr 4d": 0.037, "Hf 5d": 0.011, "Pb 6p": 0.76}}, "gap_eV": {"r²SCAN": 2.537, "HSE06": 3.084, "dielectric-dependent hybrid": 3.217, "that hybrid with spin–orbit coupling": 2.901}, "structure_before_relaxing_A": {"symbols": ["O", "O", "O", "O", "O", "O", "O", "O", "O", "O", "O", "O", "Zr", "Zr", "Zr", "Hf", "Pb", "Pb", "Pb", "Pb"], "cell": [[5.708, 0.0, 0.0], [0.0, 5.708, 0.0], [0.0, 0.0, 8.36831]], "positions": [[1.2843, 1.5697, -0.209212], [4.1383, 1.2843, 0.209212], [1.5697, 4.4237, -0.209212], [4.4237, 4.1383, 0.209212], [0.285394, 0.0, 2.092077], [2.568606, 2.854, 2.092077], [1.5697, 1.2843, 4.393367], [4.4237, 1.5697, 3.974943], [1.2843, 4.1383, 4.393367], [4.1383, 4.4237, 3.974943], [-0.285394, 0.0, 6.276232], [3.139394, 2.854, 6.276232], [0.0, 0.0, 0.0], [2.854, 2.854, 0.0], [0.0, 0.0, 4.184155], [2.854, 2.854, 4.184155], [2.854, 0.0, 2.092077], [0.0, 2.854, 2.092077], [2.854, 0.0, 6.276232], [0.0, 2.854, 6.276232]]}, "structure_after_relaxing_A": {"symbols": ["O", "O", "O", "O", "O", "O", "O", "O", "O", "O", "O", "O", "Zr", "Zr", "Zr", "Hf", "Pb", "Pb", "Pb", "Pb"], "cell": [[5.708, 0.0, 0.0], [0.0, 5.708, 0.0], [0.041907, -0.049826, 8.450058]], "positions": [[1.162735, 1.684527, 8.24251], [3.955369, 1.102276, 0.001991], [1.794539, 4.555897, 8.448067], [4.587173, 3.973647, 0.207547], [0.212559, 0.186382, 2.112276], [2.66987, 2.646246, 2.123256], [1.739285, 1.120683, 4.434536], [4.601627, 1.712049, 4.220407], [1.148281, 3.946125, 4.229651], [4.010622, 4.53749, 4.015522], [5.537348, -0.236208, 6.337782], [3.080037, 3.011928, 6.326802], [-0.0, -0.0, 0.0], [2.854, 2.854, -0.0], [0.020954, -0.024913, 4.225029], [2.874954, 2.829087, 4.225029], [2.803971, 0.049618, 2.084177], [0.069086, 2.781482, 2.153346], [2.945936, -0.099444, 6.36588], [-0.027179, 2.876692, 6.296711]]}}], "superlattice": {"thicknesses_A": {"PbHfO₃": 23.0, "PbZr₀.₇₅Hf₀.₂₅O₃": 27.5}, "atoms_held": [1, 3, 6, 8, 11, 14, 17, 20, 23, 26, 29, 31, 34, 36, 39, 42, 45, 48, 51, 53, 56, 59, 63, 66, 70, 73, 76, 79, 82, 85, 89, 92, 95, 98, 102, 105, 108, 111, 115, 118], "structure_before_relaxing_A": {"symbols": ["O", "O", "O", "O", "O", "O", "O", "O", "O", "O", "O", "O", "O", "O", "O", "O", "O", "O", "O", "O", "O", "O", "O", "O", "O", "O", "O", "O", "O", "O", "O", "O", "O", "Hf", "Hf", "Hf", "Hf", "Hf", "Hf", "Hf", "Hf", "Hf", "Hf", "Hf", "Pb", "Pb", "Pb", "Pb", "Pb", "Pb", "Pb", "Pb", "Pb", "Pb", "Pb", "O", "O", "O", "O", "O", "O", "O", "O", "O", "O", "O", "O", "O", "O", "O", "O", "O", "O", "O", "O", "O", "O", "O", "O", "O", "O", "O", "O", "O", "O", "O", "O", "O", "O", "O", "O", "O", "O", "O", "Zr", "Zr", "Zr", "Zr", "Zr", "Zr", "Zr", "Zr", "Zr", "Zr", "Hf", "Hf", "Hf", "Pb", "Pb", "Pb", "Pb", "Pb", "Pb", "Pb", "Pb", "Pb", "Pb", "Pb", "Pb", "Pb"], "cell": [[5.708, 0.0, 0.0], [0.0, 5.708, 0.0], [0.136198, -0.161934, 50.434723]], "positions": [[1.308619, 1.518401, 50.2119], [1.172421, 1.680335, 8.130644], [1.172421, 1.680335, 16.484111], [4.026421, 1.173665, 8.57629], [4.026421, 1.173665, 16.929757], [1.817777, 4.3724, 50.2119], [1.681579, 4.534335, 8.130644], [1.681579, 4.534335, 16.484111], [4.535579, 4.027665, 8.57629], [4.535579, 4.027665, 16.929757], [0.316611, 0.039615, 2.088367], [0.316611, 0.039615, 10.441834], [0.316611, 0.039615, 18.795301], [2.537389, 2.893615, 2.088367], [2.537389, 2.893615, 10.441834], [2.537389, 2.893615, 18.795301], [1.172421, 1.680335, 4.399557], [1.172421, 1.680335, 12.753024], [1.172421, 1.680335, 21.106491], [4.026421, 1.173665, 3.95391], [4.026421, 1.173665, 12.307377], [4.026421, 1.173665, 20.660844], [1.681579, 4.534335, 4.399557], [1.681579, 4.534335, 12.753024], [1.681579, 4.534335, 21.106491], [4.535579, 4.027665, 3.95391], [4.535579, 4.027665, 12.307377], [4.535579, 4.027665, 20.660844], [5.391389, 5.668385, 6.2651], [5.391389, -0.039615, 14.618567], [3.170611, 2.814385, 6.2651], [3.170611, 2.814385, 14.618567], [3.170611, 2.814385, 22.972034], [0.0, 0.0, -0.0], [5.708, 0.0, 8.353467], [5.708, 0.0, 16.706934], [2.854, 2.854, 8.353467], [2.854, 2.854, 16.706934], [5.708, 0.0, 4.176734], [5.708, 0.0, 12.530201], [5.708, 0.0, 20.883668], [2.854, 2.854, 4.176734], [2.854, 2.854, 12.530201], [2.854, 2.854, 20.883668], [2.844418, 5.62301, 2.088367], [2.844418, 5.62301, 10.441834], [2.844418, 5.62301, 18.795301], [0.009582, 2.76901, 2.088367], [5.717582, 2.76901, 10.441834], [5.717582, 2.76901, 18.795301], [2.863582, 0.08499, 6.2651], [2.863582, 0.08499, 14.618567], [5.698418, 2.93899, 6.2651], [5.698418, 2.93899, 14.618567], [5.698418, 2.93899, 22.972034], [1.131305, 1.721897, 24.877001], [1.173212, 1.672071, 33.327059], [1.215119, 1.622245, 41.777117], [3.965846, 1.08982, 25.08654], [4.007753, 1.039994, 33.536598], [4.04966, 0.990168, 41.986656], [3.955369, 1.102276, 0.001991], [1.763109, 4.593267, 25.082558], [1.805016, 4.543441, 33.532616], [1.846923, 4.493615, 41.982674], [4.59765, 3.961191, 25.292096], [4.639557, 3.911365, 33.742154], [4.681464, 3.861539, 42.192212], [4.587173, 3.973647, 0.207547], [0.223036, 0.173926, 27.196825], [0.264943, 0.1241, 35.646883], [0.30685, 0.074274, 44.096941], [2.680347, 2.63379, 27.207805], [2.722254, 2.583964, 35.657863], [2.764161, 2.534138, 44.107921], [1.749762, 1.108227, 29.519085], [1.791669, 1.058401, 37.969143], [1.833576, 1.008575, 46.419201], [4.612104, 1.699593, 29.304956], [4.654011, 1.649767, 37.755014], [4.695918, 1.599941, 46.205072], [1.158758, 3.933669, 29.3142], [1.200665, 3.883843, 37.764258], [1.242572, 3.834017, 46.214316], [4.021099, 4.525034, 29.100071], [4.063006, 4.475208, 37.550129], [4.104913, 4.425382, 46.000187], [5.505918, 5.509162, 22.972273], [5.547825, 5.459336, 31.422331], [5.589732, 5.40951, 39.872389], [5.631639, 5.359684, 48.322447], [3.090514, 2.999472, 31.411351], [3.132421, 2.949646, 39.861409], [3.174328, 2.89982, 48.311467], [5.718477, -0.012456, 25.084549], [5.760384, -0.062282, 33.534607], [5.802291, -0.112108, 41.984665], [2.864477, 2.841544, 25.084549], [2.906384, 2.791718, 33.534607], [2.948291, 2.741892, 41.984665], [2.854, 2.854, 0.0], [5.739431, -0.037369, 29.309578], [5.781338, -0.087195, 37.759636], [5.823245, -0.137021, 46.209694], [2.885431, 2.816631, 29.309578], [2.927338, 2.766805, 37.759636], [2.969245, 2.716979, 46.209694], [2.814448, 0.037162, 27.168726], [2.856355, -0.012664, 35.618784], [2.898262, -0.06249, 44.068842], [0.079563, 2.769026, 27.237895], [0.12147, 2.7192, 35.687953], [0.163377, 2.669374, 44.138011], [2.914506, -0.062074, 23.000371], [2.956413, 5.5961, 31.450429], [2.99832, 5.546274, 39.900487], [3.040227, 5.496448, 48.350545], [5.691298, 2.864236, 31.38126], [5.733205, 2.81441, 39.831318], [5.775112, 2.764584, 48.281376]]}, "structure_after_relaxing_A": {"symbols": ["O", "O", "O", "O", "O", "O", "O", "O", "O", "O", "O", "O", "O", "O", "O", "O", "O", "O", "O", "O", "O", "O", "O", "O", "O", "O", "O", "O", "O", "O", "O", "O", "O", "Hf", "Hf", "Hf", "Hf", "Hf", "Hf", "Hf", "Hf", "Hf", "Hf", "Hf", "Pb", "Pb", "Pb", "Pb", "Pb", "Pb", "Pb", "Pb", "Pb", "Pb", "Pb", "O", "O", "O", "O", "O", "O", "O", "O", "O", "O", "O", "O", "O", "O", "O", "O", "O", "O", "O", "O", "O", "O", "O", "O", "O", "O", "O", "O", "O", "O", "O", "O", "O", "O", "O", "O", "O", "O", "O", "Zr", "Zr", "Zr", "Zr", "Zr", "Zr", "Zr", "Zr", "Zr", "Zr", "Hf", "Hf", "Hf", "Pb", "Pb", "Pb", "Pb", "Pb", "Pb", "Pb", "Pb", "Pb", "Pb", "Pb", "Pb", "Pb"], "cell": [[5.708, 0.0, 0.0], [0.0, 5.708, 0.0], [0.136198, -0.161934, 50.434723]], "positions": [[1.273145, 1.537296, 50.221211], [1.172421, 1.680335, 8.130644], [1.174137, 1.680709, 16.483144], [4.026421, 1.173665, 8.57629], [4.028448, 1.173836, 16.92441], [1.864277, 4.425791, 50.287818], [1.681579, 4.534335, 8.130644], [1.683653, 4.534887, 16.488712], [4.535579, 4.027665, 8.57629], [4.538215, 4.027291, 16.929689], [0.290386, 0.033989, 2.081185], [0.316611, 0.039615, 10.441834], [0.312964, 0.044973, 18.793611], [2.558596, 2.900018, 2.087619], [2.537389, 2.893615, 10.441834], [2.550714, 2.882136, 18.79484], [1.173969, 1.677971, 4.397455], [1.172421, 1.680335, 12.753024], [1.173895, 1.680854, 21.101841], [4.021909, 1.168342, 3.97853], [4.026421, 1.173665, 12.307377], [4.025954, 1.168762, 20.689783], [1.687882, 4.540125, 4.368757], [1.681579, 4.534335, 12.753024], [1.686133, 4.53391, 21.0817], [4.54237, 4.020042, 3.95892], [4.535579, 4.027665, 12.307377], [4.5362, 4.028098, 20.659681], [5.397716, 5.654631, 6.264147], [5.391389, -0.039615, 14.618567], [3.163978, 2.830819, 6.265892], [3.170611, 2.814385, 14.618567], [3.160944, 2.801504, 22.979438], [0.005669, -0.008548, -0.009241], [5.708, -0.0, 8.353467], [5.708799, 0.001012, 16.704738], [2.854, 2.854, 8.353467], [2.855829, 2.853441, 16.705784], [5.700253, 0.005705, 4.177671], [5.708, 0.0, 12.530201], [5.719032, -0.00555, 20.877847], [2.859236, 2.84717, 4.181783], [2.854, 2.854, 12.530201], [2.849868, 2.858405, 20.879409], [2.808242, 5.584538, 2.074772], [2.844418, 5.62301, 10.441834], [2.844944, 5.626155, 18.802729], [0.014056, 2.7915, 2.081604], [5.717582, 2.76901, 10.441834], [5.7149, 2.771367, 18.795788], [2.861128, 0.075123, 6.256577], [2.863582, 0.08499, 14.618567], [5.698072, 2.944267, 6.265476], [5.698418, 2.93899, 14.618567], [5.689186, 2.929163, 22.978894], [1.131168, 1.729817, 24.86327], [1.173212, 1.672071, 33.327059], [1.215651, 1.623554, 41.780748], [3.958385, 1.093727, 25.21449], [4.007753, 1.039994, 33.536598], [4.052195, 0.992617, 41.989762], [3.996614, 1.129134, 0.082606], [1.738833, 4.580789, 24.99536], [1.805016, 4.543441, 33.532616], [1.850262, 4.496761, 41.975287], [4.595378, 3.972717, 25.284631], [4.639557, 3.911365, 33.742154], [4.683891, 3.86113, 42.189254], [4.574371, 3.989915, 0.203184], [0.254316, 0.152243, 27.19677], [0.264943, 0.1241, 35.646883], [0.31282, 0.06227, 44.096604], [2.640887, 2.664387, 27.214753], [2.722254, 2.583964, 35.657863], [2.76144, 2.54854, 44.104481], [1.745973, 1.109767, 29.523069], [1.791669, 1.058401, 37.969143], [1.834974, 1.011863, 46.409608], [4.60238, 1.694248, 29.282409], [4.654011, 1.649767, 37.755014], [4.706018, 1.609499, 46.174913], [1.147505, 3.927775, 29.338356], [1.200665, 3.883843, 37.764258], [1.251347, 3.844128, 46.24169], [4.020278, 4.524075, 29.107763], [4.063006, 4.475208, 37.550129], [4.107655, 4.428648, 45.998063], [5.411708, 5.659674, 22.973011], [5.544383, 5.46697, 31.423606], [5.589732, 5.40951, 39.872389], [5.600575, 5.389764, 48.3276], [3.089912, 2.993584, 31.412933], [3.132421, 2.949646, 39.861409], [3.216241, 2.867041, 48.297424], [5.708261, 0.004569, 25.079866], [5.760384, -0.062282, 33.534607], [5.803426, -0.112093, 41.985262], [2.876006, 2.865964, 25.092562], [2.906384, 2.791718, 33.534607], [2.948905, 2.743246, 41.98276], [2.83849, 2.83571, -0.020888], [5.738145, -0.038645, 29.309488], [5.781338, -0.087195, 37.759636], [5.821051, -0.131014, 46.212575], [2.879552, 2.820677, 29.312485], [2.927338, 2.766805, 37.759636], [2.973182, 2.716962, 46.203824], [2.808445, 0.047645, 27.177872], [2.856355, -0.012664, 35.618784], [2.89763, -0.062887, 44.067995], [0.079773, 2.771575, 27.247611], [0.12147, 2.7192, 35.687953], [0.166174, 2.673634, 44.133043], [2.905881, 0.130163, 22.986283], [2.954786, 5.598745, 31.452821], [2.99832, 5.546274, 39.900487], [3.036735, 5.495879, 48.340002], [5.688606, 2.863095, 31.383852], [5.733205, 2.81441, 39.831318], [5.772471, 2.772087, 48.273554]]}}, "run_times": ["r²SCAN relaxation of a strained layer in the DFT code, 4 runs (20 atoms): 50 to 95 s each on 16 vCPUs (AMD EPYC, Intel Xeon).", "r²SCAN bands and permittivity of a strained layer in the DFT code, 2 runs (20 atoms): 160 to 182 s each on 16 vCPUs (Intel Xeon).", "r²SCAN, HSE06, dielectric-dependent hybrid and spin–orbit levels of a strained layer in the DFT code, 2 runs (20 atoms): 146 to 174 s each on 16 vCPUs (AMD EPYC).", "r²SCAN relaxation of the superlattice (120 atoms): 287 s on 16 vCPUs (AMD EPYC)."]}